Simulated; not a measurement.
{"formula": "IrAl6Ge2", "space_group": "P-62m", "property": "plasma frequency and Fermi velocity", "method": {"name": "r²SCAN", "program": "The DFT code and BoltzTraP2 26.3.1", "known_error": "In our tests on 28 metals, its plasma frequencies missed the measured ones by 13% in the median and were mostly too high, most of all in the magnets Fe and FeSn, at 1.7 and 2.6 times the measured."}, "notes": ["BoltzTraP2 interpolated the bands from 126 irreducible k-points. The sums over the Fermi surface are at 300 K, without spin–orbit coupling. The plasma frequency is Drude's, unscreened. All electrons are taken to have one mean free path λ, which isn't calculated. Correlations that make electrons heavier are left out."], "structure": {"cell": {"a": 6.721, "c": 3.801}, "sites": [["Ir", "1a", 0, 0, 0], ["Al", "3f", 0.3784, 0, 0], ["Al", "3g", 0.7482, 0, 0.5], ["Ge", "2d", "1/3", "2/3", 0.5]], "relaxed_in": "r²SCAN", "starting_structure": "a calculated one from the Alexandria database"}, "values": {"plasma_frequency_eV": 5.13, "rms_fermi_velocity_1e5_m_per_s": 10.1, "resistivity_times_mean_free_path_1e-16_ohm_m2": 19.7, "lowest_plasma_frequency_eV": 4.1, "highest_plasma_frequency_eV": 6.72, "resistivity_times_mean_free_path_along_best_axis_1e-16_ohm_m2": 11.9, "resistivity_times_mean_free_path_along_worst_axis_1e-16_ohm_m2": 29.2}, "ground_state": {"method": "r²SCAN", "program": "dft", "energy_above_hull_meV_per_atom": 72, "magnetic_order": "none"}, "notes_on_the_results": {"notes": ["The plasma frequency is 4.10 eV in the ab plane and 6.72 along c, with a root mean square of 5.13. On their own k-mesh, these sums have 0.16 states per eV and atom at the Fermi level.", "The resistivity times λ is 29.2 × 10⁻¹⁶ Ω m² in the ab plane and 11.9 along c, with a harmonic mean of 19.7."]}, "run_times": {"this_property": ["r²SCAN single point with band energies, 2 runs (9 atoms, 360 k-points): 12 s (bands at 56 k-points) and 13 s (bands at 126 k-points) on 4 vCPUs (AMD EPYC).", "r²SCAN single point with band energies (9 atoms, 360 k-points, bands at 320 k-points): 12 s on 16 vCPUs (AMD EPYC).", "BoltzTraP2, band interpolation and Boltzmann transport, 2 runs (9 atoms, 6 bands): 14 s (56 irreducible k-points) and 14 s (126 irreducible k-points) on 4 vCPUs (Intel Xeon).", "Together these used 6.7 vCPU-minutes."]}}